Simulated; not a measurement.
{"formula": "Sr6PdCu", "space_group": "R-3", "property": "electric field gradients and quadrupole couplings", "method": {"name": "r²SCAN", "program": "our DFT code", "known_error": "These runs use our DFT code's usual PAW data, as the ground state did."}, "notes": ["The gradients are for atoms at rest. Vzz is the tensor's principal value of largest size. A coupling is the size of eQVzz/h, for the isotope's tabulated quadrupole moment Q (Stone, IAEA, INDC(NDS)-0833, 2021).", "The gradients are those of the magnetic state, whose order, uneven filling of the orbitals or slight distortion can give a site a gradient or an asymmetry that the structure's symmetry forbids. Where it makes a site's atoms differ, the largest is given. An NQR line leaves out the hyperfine field of that order, which would split it."], "caution": "Some of these results are doubtful; see the notes after them.", "structure": {"cell": {"a": 7.519, "c": 21.668}, "sites": [["Sr", "18f", 0.003, 0.3429, 0.749], ["Pd", "3a", 0, 0, 0], ["Cu", "3b", 0, 0, 0.5]], "relaxed_in": "r²SCAN", "starting_structure": "a calculated one from the Alexandria database"}, "values": {"sites": {"Sr": {"Vzz_1e21_V_per_m2": -5.45, "asymmetry": 0.31, "isotope": "87Sr", "quadrupole_coupling_size_MHz": 40.2, "highest_NQR_line_MHz": 6.65}, "Pd": {"Vzz_1e21_V_per_m2": 1.35, "asymmetry": 0.0, "isotope": "105Pd", "quadrupole_coupling_size_MHz": 21.5, "highest_NQR_line_MHz": 6.46}, "Cu": {"Vzz_1e21_V_per_m2": 0.73, "asymmetry": 0.0, "Vzz_axis": "along c", "isotope": "63Cu", "quadrupole_coupling_size_MHz": 3.86, "highest_NQR_line_MHz": 1.93}}}, "ground_state": {"method": "r²SCAN", "program": "our DFT code", "energy_above_hull_meV_per_atom": 38, "magnetic_order": "ferromagnetic", "kind_of_order_is_decided_in_this_method": false}, "notes_on_the_results": {"notes": ["The gradient at Pd is what is left of large parts that cancel. In our repeats of gradients over 0.3 × 10²¹ V/m² that passed our other checks, our DFT code's and VASP's sizes differed by over a quarter at 3 of 36 sites of Pd.", "At Sr and Pd, a coarser mesh of k-points may change the gradient by up to a quarter, or by 0.04 × 10²¹ V/m² where it is small.", "The remaining notes are on the crystal's structure and ground state.", "The magnetic order is undecided, since no order with opposed spins was tried. DFT often gives a metal weak moments that the real one lacks, so this one's may not be real."]}, "run_times": {"this_property": ["Our DFT code, r²SCAN single point with electric field gradients (8 atoms, 11×11×11 k-mesh, spin-polarised): 4.2 min on 16 vCPUs (Intel Xeon).", "Our DFT code, r²SCAN single point with electric field gradients on a coarser k-mesh as a check (8 atoms, 648 k-points, spin-polarised): 2.7 min on 16 vCPUs (Intel Xeon).", "Together these used 1.8 vCPU-hours."]}}